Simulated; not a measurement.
{"formula": "Mg7(HPO4)4(PO4)2", "space_group": "P-1", "property": "effective masses", "method": {"name": "r²SCAN without spin–orbit coupling or phonons, as the bare bands' conductivity masses, averaged over each edge's carriers at 300 K", "program": "The DFT code and BoltzTraP2 26.3.1", "known_error": "We have no test on bands as narrow as its holes', whose masses depend strongly on the functional, and whose real carriers often hop as small polarons, while in our tests the electrons' masses of 12 semiconductors were 8% off HSE06's."}, "notes": ["A carrier's mass is the harmonic mean over directions.", "The distance to the next band is the least at one k-point, among the states within 0.1 eV of the edge.", "Values are capped at 50 mₑ. A heavier mass is only rough, and the interpolation's noise can make it far too light.", "Coordinates of k are in the reciprocal axes of the conventional cell.", "The remaining notes are on the crystal's structure and ground state.", "The gap in r²SCAN is typically 20 to 30% too narrow, by our tests."], "values": {"electron_mass_mₑ": 0.49, "electron_masses_by_direction_mₑ": {"at 6° from the normal to the ac plane": 0.47, "at 6° from c": 0.5, "at 18° from the normal to the bc plane": 0.51}, "electron_density_of_states_mass_mₑ": 0.49, "effective_density_of_conduction_states_at_300_K_per_cm3": 8.6e+18, "conduction_bottom_at": "Γ", "distance_to_the_next_conduction_band_eV": 2.13, "hole_mass_mₑ": 7.7, "hole_masses_by_direction_mₑ": {"at 19° from the normal to the bc plane": 3.4, "at 9° from c": 11, "normal to the ac plane": "over 50"}, "hole_density_of_states_mass_mₑ": 8.6, "effective_density_of_valence_states_at_300_K_per_cm3": 6.4e+20, "valence_top_at": "zone-boundary point k = (0.5, 0, −0.5)", "distance_to_the_next_valence_band_eV": 0.05}, "structure": {"cell": {"a": 6.425, "b": 7.84, "c": 9.431, "alpha": 104.58, "beta": 108.54, "gamma": 101.08}, "sites": [["Mg", "1a", 0, 0, 0], ["Mg", "2i", 0.0534, 0.7108, 0.5142], ["Mg", "2i", 0.2762, 0.8088, 0.2848], ["Mg", "2i", 0.3839, 0.4574, 0.1097], ["H", "2i", 0.1775, 0.875, 0.8064], ["H", "2i", 0.3657, 0.4192, 0.5621], ["P", "2i", 0.0891, 0.5815, 0.8281], ["P", "2i", 0.2276, 0.1465, 0.777], ["P", "2i", 0.4104, 0.2328, 0.372], ["O", "2i", 0.0193, 0.1762, 0.6622], ["O", "2i", 0.059, 0.5456, 0.6536], ["O", "2i", 0.1094, 0.7866, 0.9048], ["O", "2i", 0.1236, 0.5398, 0.1641], ["O", "2i", 0.2006, 0.9321, 0.7211], ["O", "2i", 0.2211, 0.1879, 0.9438], ["O", "2i", 0.2621, 0.05, 0.2408], ["O", "2i", 0.2672, 0.2976, 0.4753], ["O", "2i", 0.3073, 0.5382, 0.9144], ["O", "2i", 0.379, 0.7886, 0.5079], ["O", "2i", 0.4525, 0.2431, 0.7705], ["O", "2i", 0.4744, 0.385, 0.3078]], "relaxed_in": "r²SCAN", "starting_structure": "a measured one from the Crystallography Open Database"}, "ground_state": {"method": "r²SCAN", "program": "dft", "energy_above_hull_meV_per_atom": 0, "magnetic_order": "none"}, "notes_on_the_results": {"notes": ["Holes, whose edge lies at the zone-boundary point k = (0.5, 0, −0.5): 3.42 mₑ at 19° from the normal to the bc plane, 10.8 at 9° from c and 150 normal to the ac plane, with a harmonic mean of 7.66. Their density-of-states mass, with all bands and valleys, is 8.63 mₑ. At the edge's own wavevector, the next band lies 0.14 eV lower. Among the states within 0.1 eV of the edge, that vertical distance falls to about 0.05 eV."]}, "run_times": {"this_property": ["r²SCAN single point with band energies, 5 runs (41 atoms, 36 k-points): from 20 s (bands at 74 k-points) to 67 s (bands at 320 k-points) on 16 vCPUs (AMD EPYC), summing to 3.4 min.", "BoltzTraP2, band interpolation and Boltzmann transport (41 atoms, 6 bands, 564 irreducible k-points): 5 s on 4 vCPUs (AMD EPYC).", "Together these used 54 vCPU-minutes."]}}